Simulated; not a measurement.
{"reaction": "Zr(MeCp)2Me(OMe) → Zr(MeCp)2Me + OMe", "what": "Loss of OMe from methoxo(methyl)bis(methylcyclopentadienyl)zirconium as a radical, in the gas", "ligands": {"MeCp": "methylcyclopentadienyl", "Me": "methyl", "OMe": "methoxo"}, "about": "Each species is calculated as one uncharged molecule in vacuum, in its lowest form found, whatever its form in a real solid, liquid or vapour. Molecules are chosen to fill series, and some have never been made.", "method": {"program": "The DFT code, in Gaussian basis sets, with all electrons and scalar relativity (X2C).", "structures": "Shapes, conformers and spins were searched with the learned potential OrbMol-v2. The lowest few of each spin were then relaxed in PBE0-D3(BJ), which also gave the harmonic vibrations. That used x2c-TZVPPall on C and H, and the energies' basis on other atoms.", "energies": "Single points on those structures, each with a search for lower electronic states, in x2c-TZVPPall (quadruple zeta from K on) with added diffuse functions, and with no counterpoise correction. Open shells are unrestricted, and so is a singlet where that lowers it. Each species has the spin that is lowest in ωB97M-V, which is the main method. ωB97M(2) is a double hybrid. Its second-order term can fail badly for a partly filled d shell, above all in the first row.", "thermal_terms": "An ideal gas at 1 bar, of rigid rotors with PBE0-D3(BJ)'s unscaled harmonic vibrations. The entropy of modes under about 100 cm⁻¹ is damped by Grimme's formula. Only one conformer counts, so entropies and free energies of floppy molecules are rough. All the methods share these terms, and the spin–orbit shift.", "charges_and_bond_orders": "Intrinsic charges and spin populations come from the DFT code's own form of intrinsic atomic orbitals, and bond orders are Wiberg–Mayer indices in similar orbitals.", "spin_orbit_coupling": "Its shift is that of self-consistent two-component PBE0, in a triple-zeta basis with spin–orbit core potentials on heavy atoms. A light degenerate radical has its first-order lowering instead, and a free F, Cl or Br atom has its hydride's shift plus that lowering (an atom's from the DFT code's built-in PBE atom)."}, "check_against_measurements": "This reaction counts as unchecked, as the check had too few cases like it. On 30 measured transition metals' bond enthalpies (nearly all to F, Cl or methyl, and none of them to Zr or Hf), ωB97M-V is off by a mean of 18 kJ/mol (4.8%), and passes the marks that were set beforehand.", "check_of_the_search": "Of 139 random reactions that were searched again, with 2.5 times the effort and other random starts, 0 of 263 species and 2 of 32 saddles came out over 4 kJ/mol lower. The largest fall in a barrier was 41 kJ/mol (13%). The reaction enthalpies moved by a mean of 0.1 kJ/mol (0.04%). That leaves out 1 whose repeat hadn't ended.", "products_less_reactants": {"enthalpy_at_298_K_kJ_per_mol": {"ωB97M-V": 421.3, "PBE0-D3(BJ)": 403.2, "r²SCAN-D4": 406.7, "ωB97M(2)": 430.5}, "agreement": "The 4 values agree on its sign. They span 27 kJ/mol, or 6% of ωB97M-V's.", "no_value": {"CCSD(T)": "A run failed, or lacked memory."}, "its_parts_kJ_per_mol": {"ωB97M-V electronic energy": 438.6, "spin–orbit shift": -0.8, "PBE0-D3(BJ) zero-point energy": -19.3, "heating to 298 K": 2.9}, "PBE0-D3(BJ)_entropy_at_298_K_J_per_mol_K": 185, "ωB97M-V_Gibbs_energy_at_1_bar_kJ_per_mol": {"298 K": 366, "500 K": 328, "700 K": 290}, "D3(BJ)_dispersion's_part_of_PBE0's_value_kJ_per_mol": 18.1}, "the_broken_bond_in_PBE0-D3(BJ)": {"ligand": "OMe", "distances_Å": {"Zr–O": 1.939}, "bond_order": 0.98, "relaxed_force_constant_N_per_m": 307, "ligand's_intrinsic_charge_e": -0.36, "ligand's_Bader_charge_e": -0.65, "electronic_energy_to_part_the_unrelaxed_fragments_kJ_per_mol": 468, "their_relaxation_afterwards_kJ_per_mol": {"the rest": -44, "the ligand": -4}}, "ceilings_on_the_rate": {"method": "A rough ceiling, as no path was searched: the equilibrium constant, times the rate at which the two products would rejoin if every collision of hard spheres 5 Å across did so, and at most kT/h. A barrier to rejoining, a change of spin or the need to line up makes the real rate lower, perhaps by powers of ten. It's the forward rate alone, in the high-pressure limit, so a small molecule at a reactor's pressure can be far slower, and a surface far faster. The rates aren't checked against measurements, and an error of 10 kJ/mol changes one 8-fold at 300 °C. The methods share their entropies, whose error can be tenfold too, and isn't in the spread.", "200 °C": {"log10_of_the_rate_per_s": {"ωB97M-V": -26.9, "PBE0-D3(BJ)": -24.9, "r²SCAN-D4": -25.3, "ωB97M(2)": -27.9}, "spread_across_methods_in_powers_of_ten": 3.0, "in_ωB97M-V": {"set_by": "the products' parting", "ΔH_kJ_per_mol": 421, "log10_of_the_prefactor_of_exp(−ΔH/RT)_per_s": 19.5}}, "300 °C": {"log10_of_the_rate_per_s": {"ωB97M-V": -18.8, "PBE0-D3(BJ)": -17.2, "r²SCAN-D4": -17.5, "ωB97M(2)": -19.6}, "spread_across_methods_in_powers_of_ten": 2.5, "in_ωB97M-V": {"set_by": "the products' parting", "ΔH_kJ_per_mol": 420, "log10_of_the_prefactor_of_exp(−ΔH/RT)_per_s": 19.5}}, "400 °C": {"log10_of_the_rate_per_s": {"ωB97M-V": -13.1, "PBE0-D3(BJ)": -11.7, "r²SCAN-D4": -12.0, "ωB97M(2)": -13.8}, "spread_across_methods_in_powers_of_ten": 2.1, "in_ωB97M-V": {"set_by": "the products' parting", "ΔH_kJ_per_mol": 419, "log10_of_the_prefactor_of_exp(−ΔH/RT)_per_s": 19.4}}}, "species": [{"species": "Zr(MeCp)2Me(OMe)", "name": "methoxo(methyl)bis(methylcyclopentadienyl)zirconium", "formula": "C14H20OZr", "spin": "singlet", "starts_relaxed": {"by the learned potential": 32, "by DFT, until clearly higher": 2}, "in_PBE0-D3(BJ)": {"bonds_to_the_centre": [{"ligand": "MeCp", "count": 1, "binds": "by 5 of its 5 possible donor atoms", "distances_Å": {"Zr–C": [2.515, 2.541, 2.551, 2.553, 2.57]}, "sum_of_those_bonds'_orders": 1.12, "ligand's_intrinsic_charge_e": -0.31}, {"ligand": "MeCp", "count": 1, "binds": "by 5 of its 5 possible donor atoms", "distances_Å": {"Zr–C": [2.51, 2.522, 2.533, 2.543, 2.562]}, "sum_of_those_bonds'_orders": 1.15, "ligand's_intrinsic_charge_e": -0.29}, {"ligand": "Me", "count": 1, "distances_Å": {"Zr–C": 2.281}, "bond_order": 0.82, "relaxed_force_constant_N_per_m": 157, "ligand's_intrinsic_charge_e": -0.38}, {"ligand": "OMe", "count": 1, "distances_Å": {"Zr–O": 1.939}, "bond_order": 0.98, "relaxed_force_constant_N_per_m": 307, "ligand's_intrinsic_charge_e": -0.36}], "angles_degrees": {"C–Zr–MeCp": [103], "C–Zr–O": [98], "MeCp–Zr–MeCp": [130], "MeCp–Zr–O": [108, 109]}, "centre's_charge_e": {"intrinsic": 1.34, "Bader": 2.21}, "dipole_moment_D": 1.72, "highest_filled_level_eV": -6.19, "orbital_gap_eV": 5.75, "zero_point_energy_kJ_per_mol": 790.4, "entropy_at_298_K_J_per_mol_K": 577, "strongest_harmonic_infrared_bands_[cm⁻¹,km/mol]": [[807, 157], [821, 82], [1215, 386], [2982, 122], [3051, 101]], "atoms_Å": "Zr 0.000 0.000 0.000; C -1.431 -0.996 -1.813; C -2.045 -1.429 -0.616; C -3.398 -1.047 -0.125; C -1.136 -2.287 0.027; C 0.014 -2.426 -0.788; C -0.175 -1.641 -1.933; H -1.876 -0.330 -2.538; H -3.427 -1.022 0.964; H -4.147 -1.767 -0.466; H -3.692 -0.063 -0.493; H -1.287 -2.750 0.991; H 0.884 -3.021 -0.556; H 0.518 -1.530 -2.752; C 0.318 2.400 -0.744; C 1.297 2.195 0.251; C 1.376 2.875 1.575; C 2.206 1.238 -0.252; C 1.796 0.862 -1.546; C 0.619 1.578 -1.851; H -0.534 3.058 -0.658; H 2.086 3.707 1.542; H 1.710 2.190 2.356; H 0.408 3.277 1.873; H 3.069 0.859 0.273; H 2.295 0.152 -2.186; H 0.056 1.518 -2.769; C 1.390 -0.980 1.521; H 1.765 -0.230 2.225; H 0.830 -1.722 2.096; H 2.258 -1.485 1.087; C -2.056 1.685 1.907; O -1.277 0.758 1.247; H -1.771 1.747 2.964; H -3.118 1.415 1.863; H -1.949 2.688 1.473"}}, {"species": "Zr(MeCp)2Me", "name": "methylbis(methylcyclopentadienyl)zirconium", "formula": "C13H17Zr", "spin": "doublet", "⟨S²⟩_in_ωB97M-V": 0.752, "starts_relaxed": {"by the learned potential": 32, "by DFT, until clearly higher": 2}, "in_PBE0-D3(BJ)": {"bonds_to_the_centre": [{"ligand": "MeCp", "count": 1, "binds": "by 5 of its 5 possible donor atoms", "distances_Å": {"Zr–C": [2.467, 2.474, 2.498, 2.499, 2.541]}, "sum_of_those_bonds'_orders": 1.28, "ligand's_intrinsic_charge_e": -0.32}, {"ligand": "MeCp", "count": 1, "binds": "by 5 of its 5 possible donor atoms", "distances_Å": {"Zr–C": [2.467, 2.478, 2.483, 2.517, 2.535]}, "sum_of_those_bonds'_orders": 1.29, "ligand's_intrinsic_charge_e": -0.32}, {"ligand": "Me", "count": 1, "distances_Å": {"Zr–C": 2.281}, "bond_order": 0.77, "relaxed_force_constant_N_per_m": 141, "ligand's_intrinsic_charge_e": -0.44}], "angles_degrees": {"C–Zr–MeCp": [110], "MeCp–Zr–MeCp": [140]}, "centre's_charge_e": {"intrinsic": 1.07, "Bader": 1.77}, "centre's_intrinsic_spin_population": 0.93, "dipole_moment_D": 1.09, "highest_filled_level_eV": -4.2, "orbital_gap_eV": 3.05, "zero_point_energy_kJ_per_mol": 675.6, "entropy_at_298_K_J_per_mol_K": 529, "strongest_harmonic_infrared_bands_[cm⁻¹,km/mol]": [[785, 125], [862, 41], [1050, 35], [3046, 62], [3114, 48]], "atoms_Å": "Zr 0.000 0.000 0.000; C -0.771 -1.199 -2.053; C -1.758 -1.481 -1.082; C -3.195 -1.090 -1.148; C -1.137 -2.223 -0.057; C 0.226 -2.425 -0.394; C 0.444 -1.797 -1.641; H -0.934 -0.652 -2.970; H -3.619 -0.960 -0.152; H -3.777 -1.861 -1.659; H -3.327 -0.156 -1.696; H -1.623 -2.564 0.845; H 0.947 -2.996 0.169; H 1.376 -1.774 -2.183; C 0.744 2.389 0.271; C 1.596 1.635 1.099; C 1.707 1.738 2.583; C 2.345 0.772 0.262; C 1.968 1.023 -1.079; C 0.961 2.015 -1.076; H 0.021 3.113 0.617; H 2.451 2.491 2.860; H 2.018 0.790 3.025; H 0.757 2.026 3.033; H 3.109 0.084 0.593; H 2.377 0.540 -1.953; H 0.480 2.442 -1.942; C -1.435 0.425 1.721; H -1.529 1.471 2.025; H -2.441 0.010 1.627; H -0.962 -0.103 2.568"}}, {"species": "OMe", "name": "methoxyl radical", "formula": "CH3O", "smiles": "C[O]", "spin": "doublet", "⟨S²⟩_in_ωB97M-V": 0.754}], "run_times": ["search over shapes, conformers and spins, with the learned potential OrbMol-v2, 3 runs (5 to 36 atoms): 16 to 358 s each on 4 vCPUs (AMD EPYC).", "PBE0-D3(BJ) relaxations and vibrations, in the DFT code, 2 runs (31 to 36 atoms): 672 to 1,280 s each on 16 vCPUs (AMD EPYC).", "single points in four functionals, with PBE0's charges and bond orders, in the DFT code, 2 runs (31 to 36 atoms): 350 to 387 s each on 16 vCPUs (AMD EPYC).", "PBE0-D3(BJ) relaxations and vibrations, in the DFT code (5 atoms): 26 s on 4 vCPUs (AMD EPYC).", "single points in four functionals, with PBE0's charges and bond orders, in the DFT code (5 atoms): 17 s on 4 vCPUs (AMD EPYC).", "PBE0 single points without and with spin–orbit coupling, in the DFT code, 2 runs (31 to 36 atoms): 46 to 287 s each on 16 vCPUs (AMD EPYC).", "CCSD(T) in a triple-zeta basis, and MP2 in a quadruple-zeta one, in the DFT code (36 atoms): 147 s on one H100.", "CCSD(T), not tried on CPUs once it had given no value on a GPU: 2 s on 4 vCPUs (AMD EPYC).", "PBE0 single points without and with spin–orbit coupling, in the DFT code (5 atoms): 7 s on 4 vCPUs (AMD EPYC).", "CCSD(T) in a triple-zeta basis, and MP2 in a quadruple-zeta one, in the DFT code (5 atoms): 16 s on 4 vCPUs (AMD EPYC).", "PBE0-D3(BJ) single points of the two unrelaxed fragments, in the DFT code (31 atoms): 22 s on 16 vCPUs (AMD EPYC)."]}